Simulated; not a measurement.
{"formula": "Mg2VWO6", "space_group": "P1", "property": "electric field gradients and quadrupole couplings", "method": {"name": "r²SCAN+U (U = 1 eV on V and 3 eV on W)", "program": "dft", "known_error": "In our tests on 74 crystals, none a known magnet or with a U, 83 quadrupole couplings lay typically 10% from the measured ones, but small ones can be far off, and in four salts with nearly degenerate d orbitals Fe's Mössbauer splittings were mostly 1.6 to 3 times too large."}, "notes": ["The gradients are for atoms at rest. Vzz is the tensor's principal value of largest size. A coupling is the size of eQVzz/h, for the isotope's tabulated quadrupole moment Q (Stone, IAEA, INDC(NDS)-0833, 2021). A site's number counts its element's sites in the structure's order.", "Spin–orbit coupling is left out, which can move the gradients at and beside W. In our tests it moved some heavy elements' by next to nothing, and Bi's in Bi₂Se₃ by over half.", "We haven't compared a gradient at W with measurement, so the known error doesn't cover it.", "The gradients are those of the magnetic state, whose order, uneven filling of the orbitals or slight distortion can give a site a gradient or an asymmetry that the structure's symmetry forbids. Where it makes a site's atoms differ, the largest is given. An NQR line leaves out the hyperfine field of that order, which would split it.", "The remaining notes are on the crystal's structure and ground state.", "The gap in r²SCAN+U may be too narrow, but a U on Mo or W can also open a gap in a crystal that is really a metal.", "The magnetic orders were compared without spin–orbit coupling, which is strong on W, and can change which is lowest.", "r²SCAN+U can choose the wrong magnetic order, or give one to a crystal that really has none."], "caution": "Some of these results are doubtful; see the notes after them.", "values": {"sites": {"Mg1": {"Vzz_1e21_V_per_m2": 0.86, "asymmetry": 0.67, "isotope": "25Mg", "quadrupole_coupling_size_MHz": 4.16, "highest_NQR_line_MHz": 1.16}, "Mg2": {"Vzz_1e21_V_per_m2": 1.03, "asymmetry": 0.24, "isotope": "25Mg", "quadrupole_coupling_size_MHz": 4.96, "highest_NQR_line_MHz": 1.47}, "V": {"Vzz_1e21_V_per_m2": -6.27, "asymmetry": 0.17, "Vzz_axis": "at 84° to its shortest bond (to O)", "isotope": "51V", "quadrupole_coupling_size_MHz": 7.89, "highest_NQR_line_MHz": 1.69}, "W": {"Vzz_1e21_V_per_m2": 8.88, "asymmetry": 0.69}, "O1": {"Vzz_1e21_V_per_m2": 4.28, "asymmetry": 0.39, "isotope": "17O", "quadrupole_coupling_size_MHz": 2.65, "highest_NQR_line_MHz": 0.773}, "O2": {"Vzz_1e21_V_per_m2": 4.01, "asymmetry": 0.86, "isotope": "17O", "quadrupole_coupling_size_MHz": 2.48, "highest_NQR_line_MHz": 0.672}, "O3": {"Vzz_1e21_V_per_m2": 3.17, "asymmetry": 0.62, "isotope": "17O", "quadrupole_coupling_size_MHz": 1.96, "highest_NQR_line_MHz": 0.553}, "O4": {"Vzz_1e21_V_per_m2": 4.36, "asymmetry": 0.4, "isotope": "17O", "quadrupole_coupling_size_MHz": 2.7, "highest_NQR_line_MHz": 0.786}, "O5": {"Vzz_1e21_V_per_m2": 4.58, "asymmetry": 0.31, "isotope": "17O", "quadrupole_coupling_size_MHz": 2.84, "highest_NQR_line_MHz": 0.836}, "O6": {"Vzz_1e21_V_per_m2": -2.04, "asymmetry": 0.7, "isotope": "17O", "quadrupole_coupling_size_MHz": 1.26, "highest_NQR_line_MHz": 0.35}}}, "structure": {"cell": {"a": 5.094, "b": 5.126, "c": 5.463, "alpha": 62.51, "beta": 62.38, "gamma": 60.82}, "sites": [["Mg", "1a", 0, 0, 0], ["Mg", "1a", 0.4942, 0.5106, 0.5013], ["V", "1a", 0.7064, 0.7073, 0.8776], ["W", "1a", 0.205, 0.2076, 0.3819], ["O", "1a", 0.0894, 0.8222, 0.6691], ["O", "1a", 0.3187, 0.5929, 0.1675], ["O", "1a", 0.4147, 0.1024, 0.6558], ["O", "1a", 0.5873, 0.9261, 0.171], ["O", "1a", 0.816, 0.4286, 0.6691], ["O", "1a", 0.9432, 0.3134, 0.1715]], "relaxed_in": "r²SCAN+U (U = 1 eV on V and 3 eV on W)", "starting_structure": "a calculated one from the Materials Project"}, "ground_state": {"method": "r²SCAN+U", "program": "dft", "energy_above_hull_meV_per_atom": 63, "magnetic_order": "ferromagnetic"}, "notes_on_the_results": {"notes": ["By Löwdin's projections, V's d orbitals hold 3.27 electrons, and dxy + dx²−y² − (dxz + dyz)/2 − dz² is −0.60, with z along the axis of Vzz. These counts move charge from anions to cations, so they compare only between sites with like neighbours, and to about 0.03 electron. A positive imbalance makes Vzz more positive, but uneven p orbitals, which aren't counted, often outweigh it.", "Where the asymmetry is near 1, Vzz's sign and axis say little.", "The remaining notes are on the crystal's structure and ground state.", "The lowest calculated mixture of competing phases rests on the fitted energy of W, with which that metal's compounds are usually off by 0.1 eV for each of its atoms, and seldom by over 0.3. Alloys and other metal-rich compounds of W are left out in r²SCAN+U, and one of them might lower the mixture.", "The electrons with a U may settle in several states, and this is the lowest that a search found in this cell."]}, "run_times": {"this_property": ["r²SCAN+U single point with electric field gradients (10 atoms, 384 k-points, spin-polarised): 48 s on 16 vCPUs (AMD EPYC).", "r²SCAN+U single point (10 atoms, 384 k-points, spin-polarised): 55 s on 16 vCPUs (AMD EPYC).", "Together these used 27 vCPU-minutes."]}}